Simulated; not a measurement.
{"material": "amorphous Ge₉Se₉₁", "family": "infrared chalcogenide glasses", "design": {"base": "Se", "second": "Ge", "second_percent": 9, "third": null, "third_percent": 0, "fourth": null, "fourth_percent": 0}, "nominal_atomic_percent": {"Ge": 9.0, "Se": 91.0}, "method": "A learned potential (a NEP) cooled 6 melts of about 100 atoms (starting temperature 1200 K) at 0.7 K/ps, under 0.3 GPa, and another, PET-MAD, annealed them. r²SCAN+rVV10 then relaxed each glass's atoms and volume at 0 K. The melts were cooled under a load, which was chosen to bring six trial glasses near their measured densities. So fast a quench leaves more disorder than a real glass has, and the composition may really crystallise or unmix. VASP then calculated the cells in r²SCAN+rVV10 at one k-point, without spin. A cell counts as relaxed if no force is over 0.15 eV/Å. A learned potential proposes how the ions follow a strain or a field, and directions in which it slides are pinned. That can leave one cell's modulus a fifth too high. The moduli are Voigt's averages, an upper bound. Neighbours are counted within 0.4 Å of the sum of their covalent radii but not across four-membered rings, and their means are over the atoms. The mean bond length averages each kind of bond's median. The formation energy is from the elements' crystals and molecules, whose runs had their own cutoff and k-meshes, with no correction. The electrons' responses are plain r²SCAN's. The spectrum is of independent electrons on a finer mesh, with the empty bands raised by HSE06's shift. Tauc's line is fitted where α is 100,000 to 400,000 per cm. The index is at 1550 nm, from that spectrum alone. The index leaves out the defects' absorption, below the Tauc gap or under 0.25 eV in r²SCAN. A nearly gapless cell's index can be a fifth from the others'.", "check_against_measurements": {"summary": "Against measurements on chalcogenide films and glasses, this method's mean error, and its root-mean-square error in a change, were: density 3% low and 4% (32 cases, and 1 with no value); Young's modulus 14% low and 20% (32 cases); index 7% high and 11% (18 cases); dielectric constant κ 4% high and 24% (8 cases, and 2 with no value); Tauc gap 22% low and 29% (27 cases). Over amorphous materials of all sorts, they were 1% high and 2% for 50 bond lengths, and 1% high and 13% for 53 coordination numbers. Between like materials the Tauc gap did no better than predicting no change. There were too few cases to judge dielectric constant κ. No formation energy or thermal conductivity was compared.", "properties": {"density": {"bar": "met", "least_change_taken_as_resolved": "10%"}, "Young's modulus": {"bar": "missed, with an error in a change of 20%, against a bar of 13% and 44% for predicting no change", "least_change_taken_as_resolved": "22%"}, "refractive index": {"bar": "missed, with an error in a change of 11%, against a bar of 3.5% and 22% for predicting no change", "least_change_taken_as_resolved": "13%"}, "mean bond length": {"bar": "missed, with an error in a change of 2.7% among films, against a bar of 2% and 22% for predicting no change", "least_change_taken_as_resolved": "4%"}, "mean coordination number": {"bar": "missed, with an error in a change of 13% (15% among films), against a bar of 10% and 69% for predicting no change", "least_change_taken_as_resolved": "17%"}}, "failed": {"Tauc gap, between like materials": "an error in a change of 29%, against a bar of 9% and 24% for predicting no change"}}, "remarks": ["Tauc's line is fitted to the cells' mean r²SCAN spectrum of independent electrons, raised by that much, where α is 100,000 to 400,000 cm⁻¹."], "caution": "Some of these results are doubtful; see the notes after them.", "density_g_per_cm3": {"mean": 4.172, "standard_error": 0.023, "cells": 6}, "youngs_modulus_gpa": {"mean": 11.624, "standard_error": 0.353, "cells": 6}, "refractive_index": {"mean": 2.562, "standard_error": 0.015, "cells": 4}, "static_dielectric_constant": {"mean": 8.376, "standard_error": 0.592, "cells": 4}, "tauc_gap_ev": {"mean": 1.557, "standard_error": 0.035, "cells": 4}, "mean_coordination": {"mean": 2.177, "standard_error": 0.003, "cells": 6}, "mean_bond_length_angstrom": {"mean": 2.367, "standard_error": 0.001, "cells": 6}, "formation_energy_ev_per_atom": {"mean": 0.01, "standard_error": 0.002, "cells": 6}, "reuss_lower_bound_on_youngs_modulus_gpa": 10.018, "neighbours": {"Ge": {"Se": {"number": 4.0, "median_distance_angstrom": 2.388}}, "Se": {"Ge": {"number": 0.396, "median_distance_angstrom": 2.388}, "Se": {"number": 1.601, "median_distance_angstrom": 2.356}}}, "spectrum": {"note": "Near and below the gap it includes the defect states that so fast a quench leaves.", "photon_energy_ev": [0.6, 1.1, 1.6, 2.1, 2.6, 3.1, 3.6, 4.1, 4.6], "epsilon_2": [0.0, 0.657, 0.162, 1.435, 4.381, 6.151, 7.211, 7.3, 6.382]}, "notes_on_the_results": {"remarks": ["Cell 1's response to a field is kept, but is doubtful. Its gap in r²SCAN is under 0.25 eV on the spectrum's finer mesh, and defect levels often inflate such a cell's ε∞, which here is 7.9.", "Where a cell's gap on that mesh is over 0.25 eV, ε∞ is 6.4, 6.3, 6.7.", "HSE06's highest filled and lowest empty levels at Γ, which may be a defect's, lie 0.57, 1.91, 1.85, 1.84 eV apart in the cells. It puts the six levels on each side of the gap 0.61 eV further apart, on average, than r²SCAN does.", "The cells' own indices are 2.588, 2.549, 2.526, 2.583, and those cells' mean density is 4.185 g/cm³."]}, "run_times": ["melt and quench on a learned NEP in LAMMPS, and an anneal on PET-MAD-S 1.6, 6 runs (100 atoms): 666 to 1,115 s each on 4 vCPUs (AMD EPYC, Intel Xeon).", "r²SCAN+rVV10 relaxation in VASP, 6 runs (100 atoms): 445 to 2,414 s each on 16 vCPUs (AMD EPYC, Intel Xeon).", "r²SCAN response to a field in VASP, 4 runs (100 atoms): 1,702 to 2,681 s each on 16 vCPUs (AMD EPYC).", "r²SCAN+rVV10 force constants in VASP, 4 runs (100 atoms): 640 to 762 s each on 16 vCPUs (AMD EPYC).", "r²SCAN+rVV10 elastic constants in VASP, 6 runs (100 atoms): 653 to 1,167 s each on 16 vCPUs (AMD EPYC, Intel Xeon).", "HSE06 levels in VASP, 4 runs (100 atoms): 159 to 277 s each on 16 vCPUs (AMD EPYC).", "r²SCAN optical spectrum in VASP, 4 runs (100 atoms): 412 to 690 s each on 16 vCPUs (AMD EPYC, Intel Xeon)."]}